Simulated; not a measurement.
{"formula": "FeGe4P4", "space_group": "P1", "property": "infrared spectrum", "method": {"name": "r²SCAN, from the harmonic vibrations at Γ and the Born charges", "program": "dft", "known_error": "In our tests of r²SCAN on 200 measured infrared and Raman lines of 41 crystals, half of the frequencies were within 1.6% and nine in ten within 7%, soft ones worst, but no intensity was compared with a measurement."}, "notes": ["By symmetry, the optical modes are 24A, seen in both Raman and infrared spectra.", "Only a few kinds of bond are examined in naming a mode's motion, so it may also stretch others.", "The lines are at their harmonic, transverse frequencies. Stability away from Γ wasn't calculated. Intensities are areas, averaged over directions and for a mole of the formula as it's written. A relative one has the largest as 100. Only the main shares of the kinetic energy are given.", "The remaining notes are on the crystal's structure and ground state.", "r²SCAN puts the magnetic metals Cr, Fe and Co too low in energy beside many of their compounds, so one that has been made can seem unstable, most of all where that element is among its competing phases."], "values": {"infrared_active_lines": 24, "strongest_line_cm-1": 268, "its_intensity_km_per_mol": 746, "total_intensity_km_per_mol": 2703, "highest_polar_longitudinal_frequency_cm-1": 420, "lines": [{"frequency_cm-1": 141, "symmetry": "A", "relative_intensity": 0, "raman_active": true, "kinetic_energy": "Ge 84%"}, {"frequency_cm-1": 147, "symmetry": "A", "relative_intensity": 0, "raman_active": true, "kinetic_energy": "Ge 84%, P 16%"}, {"frequency_cm-1": 151, "symmetry": "A", "relative_intensity": 0, "raman_active": true, "kinetic_energy": "Ge 84%, P 15%"}, {"frequency_cm-1": 158, "symmetry": "A", "relative_intensity": 2, "raman_active": true, "kinetic_energy": "Ge 83%"}, {"frequency_cm-1": 170, "symmetry": "A", "relative_intensity": 1, "raman_active": true, "kinetic_energy": "Ge 84%"}, {"frequency_cm-1": 174, "symmetry": "A", "relative_intensity": 3, "raman_active": true, "kinetic_energy": "Ge 83%"}, {"frequency_cm-1": 179, "symmetry": "A", "relative_intensity": 1, "raman_active": true, "kinetic_energy": "Ge 85%"}, {"frequency_cm-1": 193, "symmetry": "A", "relative_intensity": 0, "raman_active": true, "kinetic_energy": "Ge 83%, P 16%"}, {"frequency_cm-1": 217, "symmetry": "A", "relative_intensity": 4, "raman_active": true, "kinetic_energy": "Ge 94%"}, {"frequency_cm-1": 260, "symmetry": "A", "relative_intensity": 58, "raman_active": true, "kinetic_energy": "Fe 71%, Ge 24%"}, {"frequency_cm-1": 268, "symmetry": "A", "relative_intensity": 100, "raman_active": true, "kinetic_energy": "Fe 69%, Ge 24%"}, {"frequency_cm-1": 272, "symmetry": "A", "relative_intensity": 51, "raman_active": true, "kinetic_energy": "Fe 58%, Ge 25%, P 17%"}, {"frequency_cm-1": 325, "symmetry": "A", "relative_intensity": 38, "raman_active": true, "kinetic_energy": "P 72%", "motion": "stretches Ge–P"}, {"frequency_cm-1": 329, "symmetry": "A", "relative_intensity": 15, "raman_active": true, "kinetic_energy": "P 82%", "motion": "stretches Ge–P"}, {"frequency_cm-1": 338, "symmetry": "A", "relative_intensity": 4, "raman_active": true, "kinetic_energy": "P 84%", "motion": "stretches Ge–P"}, {"frequency_cm-1": 349, "symmetry": "A", "relative_intensity": 2, "raman_active": true, "kinetic_energy": "P 88%", "motion": "stretches Ge–P"}, {"frequency_cm-1": 354, "symmetry": "A", "relative_intensity": 12, "raman_active": true, "kinetic_energy": "P 84%, Ge 15%", "motion": "stretches Ge–P"}, {"frequency_cm-1": 363, "symmetry": "A", "relative_intensity": 5, "raman_active": true, "kinetic_energy": "P 77%", "motion": "stretches Ge–P"}, {"frequency_cm-1": 368, "symmetry": "A", "relative_intensity": 27, "raman_active": true, "kinetic_energy": "P 87%", "motion": "stretches Ge–P"}, {"frequency_cm-1": 371, "symmetry": "A", "relative_intensity": 6, "raman_active": true, "kinetic_energy": "P 81%", "motion": "stretches Ge–P"}, {"frequency_cm-1": 380, "symmetry": "A", "relative_intensity": 18, "raman_active": true, "kinetic_energy": "P 83%, Ge 17%", "motion": "stretches Ge–P"}, {"frequency_cm-1": 402, "symmetry": "A", "relative_intensity": 4, "raman_active": true, "kinetic_energy": "P 81%, Ge 15%", "motion": "stretches Ge–P"}, {"frequency_cm-1": 404, "symmetry": "A", "relative_intensity": 1, "raman_active": true, "kinetic_energy": "P 77%, Ge 21%", "motion": "stretches Ge–P"}, {"frequency_cm-1": 419, "symmetry": "A", "relative_intensity": 5, "raman_active": true, "kinetic_energy": "P 78%, Ge 17%", "motion": "stretches Ge–P"}]}, "structure": {"cell": {"a": 5.015, "b": 5.696, "c": 6.232, "alpha": 85.43, "beta": 68.57, "gamma": 70.45}, "sites": [["Fe", "1a", 0, 0, 0], ["Ge", "1a", 0.2385, 0.3273, 0.4275], ["Ge", "1a", 0.3456, 0.5839, 0.8851], ["Ge", "1a", 0.6757, 0.7654, 0.2153], ["Ge", "1a", 0.8419, 0.963, 0.6921], ["P", "1a", 0.1503, 1.0018, 0.3008], ["P", "1a", 0.3185, 0.2039, 0.7722], ["P", "1a", 0.6429, 0.3807, 0.1135], ["P", "1a", 0.761, 0.6288, 0.5624]], "relaxed_in": "r²SCAN", "starting_structure": "a calculated one from the Alexandria database"}, "ground_state": {"method": "r²SCAN", "program": "dft", "energy_above_hull_meV_per_atom": 72, "magnetic_order": "none"}, "notes_on_the_results": {"notes": ["The Born charges, as means over directions and each element's atoms, are −5.56 for Fe, 1.89 for Ge and −0.50 for P. A line's dipole needn't follow from the mean Born charges, since their principal values run from −6.88 to −4.23 for Fe, from 1.10 to 2.78 for Ge and from −2.10 to 0.98 for P.", "The remaining notes are on the crystal's structure and ground state.", "At its size, the gap in r²SCAN is typically 20 to 40% too narrow, by our tests, and can be under half the real one."]}, "run_times": {"this_property": ["r²SCAN DFPT Γ-point phonons, permittivity and Born charges with their ground state (9 atoms, 150 k-points, further k-points of its own for the field's response): 3.0 min on 16 vCPUs (Intel Xeon)."]}}